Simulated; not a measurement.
{"formula": "Zr2IrAu", "space_group": "P4/mmm", "property": "relaxed structure and formation energy", "method": {"name": "r²SCAN", "program": "our DFT code", "known_error": "On alloys and other crystals with few anions or none in our tests, it missed measured formation enthalpies by 0.05 eV per atom and volumes by 1.5% on average. Its competing phases and elements may have used any of our builds. Put on one zero, their energies agreed within 0.13 meV per atom in nine of ten, but about one magnetic run in fifty ended in another state."}, "notes": ["The values with spin–orbit coupling rest on a further run, with no atom moved and the spins started along c. All the others leave it out. In our tests on six compounds, our DFT code and VASP differed by 0.01 eV per atom on average in the coupling's effect on the formation energy.", "The hull is built from a list of measured and predicted phases of these elements, in the same method. Most of those were relaxed by a learned potential and then loosely by DFT, which in a few left the potential's cell as it was.", "In our tests the cohesive energies of 22 transition metals missed by 0.4 eV per atom on average, and a compound carries its elements' errors in proportion.", "The states at the Fermi level are averaged over about 0.1 eV.", "The formation energy is relative to ω-Zr (lower in r²SCAN than its usual form), fcc Ir and fcc Au."], "caution": "Some of these results are doubtful; see the notes after them.", "values": {"formation_energy_eV_per_atom": -0.696, "energy_above_hull_meV_per_atom": 101, "cohesive_energy_eV_per_atom": 6.18, "band_gap_eV": 0.0, "states_at_fermi_level_per_eV_per_atom": 0.84, "unenhanced_sommerfeld_coefficient_mJ_per_K2_per_mol_of_atoms": 1.98, "density_g_per_cm3": 12.74, "volume_Å3_per_atom": 18.62, "magnetic_order": "ferromagnetic", "kind_of_order_is_decided_in_this_method": false, "net_moment_μB_per_formula_unit": 0.45, "formation_energy_with_spin_orbit_eV_per_atom": -0.708, "band_gap_with_spin_orbit_eV": 0.0, "states_at_fermi_level_with_spin_orbit_per_eV_per_atom": 0.88, "dimensions_of_bonding": 3, "is_polar": false, "nearest_neighbours_Å": {"Zr–Ir": 2.84, "Zr–Au": 3.01}, "neighbours": {"Zr": "4 Ir at 2.84 Å, 4 Au at 3.01 Å and 5 Zr (4 at 3.10 and 1 at 3.62 Å)", "Ir": "8 Zr at 2.84 Å and 4 Ir at 3.10 Å [cuboctahedron]", "Au": "8 Zr at 3.01 Å and 4 Au at 3.10 Å [cuboctahedron]"}, "shortest_distances_of_other_pairs_Å": {"Ir–Au": 3.88}, "lowest_mixture_of_other_formulas": [{"formula": "Zr7Au10", "space_group": "Cmce", "share_of_atoms": 0.425, "formation_energy_eV_per_atom": -0.652, "structure_is_by_analogy": true}, {"formula": "Zr5Ir3", "space_group": "P6_122", "share_of_atoms": 0.3, "formation_energy_eV_per_atom": -0.825, "structure_is_from": "the Materials Project"}, {"formula": "ZrIr", "space_group": "Cmcm", "share_of_atoms": 0.275, "formation_energy_eV_per_atom": -0.972, "structure_is_from": "the Materials Project"}], "energy_above_that_mixture_meV_per_atom": 96}, "structure": {"cell": {"a": 3.098, "c": 7.759}, "sites": [["Zr", "2g", 0, 0, 0.2334], ["Ir", "1c", 0.5, 0.5, 0], ["Au", "1d", 0.5, 0.5, 0.5]], "relaxed_in": "r²SCAN", "before_relaxation": {"source": "a calculated one from the Alexandria database", "space_group": "Pmmm", "cell": {"a": 3.098, "b": 3.364, "c": 7.347}, "sites": [["Zr", "2q", 0, 0, 0.2329], ["Ir", "1f", 0.5, 0.5, 0], ["Au", "1h", 0.5, 0.5, 0.5]]}}, "notes_on_the_results": {"notes": ["DFT reaches this structure both by itself and after a learned potential has taken the relaxation's first steps. No distortion of lower symmetry was looked for, except any that an order of spins or orbitals brings, so the crystal may be unstable against one.", "The crystal's relaxation began in space group Pmmm with 4 atoms in the primitive cell, and ended within 0.03 Å of the higher symmetry of space group P4/mmm.", "The crystal lies 101 meV per atom above another structure of this formula, one from Alexandria in space group Amm2. That structure has a formation energy of −0.797 eV per atom and 19.4 Å³ per atom, and is listed with 4 atoms in its primitive cell. On its own mesh of k-points, that structure's gap is zero in r²SCAN.", "The magnetic order is undecided, since the lowest states are too close to rank with confidence. DFT often gives a metal weak moments that the real one lacks, so this one's may not be real."]}, "run_times": {"relaxation_and_ground_state": ["The learned potential PET-MAD, first guess at the structure, which DFT may not use (4 atoms): 9 s on 4 vCPUs (AMD EPYC).", "Our DFT code, r²SCAN single point, 20 runs: from 7 s (4 atoms, 432 k-points, light settings) to 49 s (8 atoms, 243 k-points, spin-polarised, light settings) on 4 vCPUs (Intel Xeon), summing to 6.2 min.", "Our DFT code, r²SCAN relaxation, 4 runs (4 atoms): from 14 s (196 k-points, 5 steps) to 69 s (504 k-points, 19 steps) on 4 vCPUs (Intel Xeon), summing to 2.5 min.", "Our DFT code, r²SCAN relaxation, 5 runs (4 atoms): from 19 s (2,700 k-points, 5 steps) to 87 s (528 k-points, spin-polarised, 12 steps) on 16 vCPUs (Intel Xeon), summing to 3.9 min.", "Our DFT code, r²SCAN single point with band energies (4 atoms, 2,700 k-points, bands at 478 k-points, spin-polarised): 31 s on 16 vCPUs (Intel Xeon).", "Our DFT code, r²SCAN single point with density of states (4 atoms, 2,000 k-points, spin-polarised): 30 s on 16 vCPUs (Intel Xeon).", "Our DFT code, r²SCAN+SOC single point with density of states (4 atoms, 2,000 k-points): 93 s on 16 vCPUs (Intel Xeon).", "Together these used 2.3 vCPU-hours."]}}